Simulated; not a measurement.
{"formula": "C20H20N2O8", "space_group": "P-1", "property": "relaxed structure and formation energy", "method": {"name": "r²SCAN+rVV10", "program": "dft", "known_error": "On molecular and organic crystals with hydrogen in our tests, none with a Hubbard U, it put 14 formation energies 0.1 eV per atom below their measured enthalpies, and made volumes 5% too small, on average. Its competing phases and elements may have used any of our builds. Put on one zero, their energies agreed within 0.13 meV per atom in nine of ten, but about one magnetic run in fifty ended in another state."}, "notes": ["The hull is built from a list of measured and predicted phases of these elements, in the same method. Most of those were relaxed by a learned potential and then loosely by DFT, which in a few left the potential's cell as it was.", "The formation energy leaves out zero-point energy, which matters with so much hydrogen, and in our tests those of compounds rich in N–H bonds lay 0.06 to 0.19 eV per atom below their measured enthalpies.", "The cohesive energy is relative to free atoms, and not to free molecules.", "An organic compound can lie far above the hull and still keep, since its bonds change only over high barriers.", "The groups are judged by their atoms' distances, and leave out bonds to metals.", "A label such as C1 counts that element's sites, in the structure's order.", "The formation energy is relative to graphite, H₂ molecules, O₂ molecules and N₂ molecules.", "Our list of phases has no other structure of this formula, so none was compared.", "In a crystal of molecules, the gap in r²SCAN+rVV10 was typically 35 to 45% narrower than by G₀W₀ in our tests."], "values": {"formation_energy_eV_per_atom": -0.357, "energy_above_hull_meV_per_atom": 203, "cohesive_energy_eV_per_atom": 5.02, "band_gap_eV": 3.33, "gap_is_direct": false, "least_direct_gap_eV": 3.37, "density_g_per_cm3": 1.52, "volume_Å3_per_atom": 9.11, "magnetic_order": "none", "covalent_groups_of_non_metals_per_formula_unit": {"C12H14N2": 1, "C4H3O4": 2}, "dimensions_of_bonding": 0, "is_polar": false, "nearest_neighbours_Å": {"H–O": 1.05, "C–H": 1.08, "H–N": 1.08, "C–O": 1.23, "C–C": 1.34}, "neighbours": {"C1": "2 H at 1.09 Å (108° apart) and 2 C at 1.49 and 1.54 Å (C–C–C 110°)", "C2 and C3": "2 O at 1.23 to 1.31 Å (121 to 123° apart) and 1 C at 1.49 Å", "C4": "3 C (2 at 1.40 and 1 at 1.49 Å)", "C5, C6, C7 and C9": "1 H at 1.08 to 1.09 Å and 2 C at 1.34 to 1.49 Å (C–C–C 119 to 131°)", "C8 and C10": "1 H at 1.08 Å, 1 N at 1.34 Å and 1 C at 1.38 Å (N–C–C 120 to 121°)", "H1, H3, H4, H6, H7, H8, H9 and H10": "1 C at 1.08 to 1.09 Å", "H2": "2 O at 1.05 and 1.40 Å (176° apart)", "H5": "1 N at 1.08 Å, facing 1 O at 1.53 Å (N–H···O 172°)", "O1": "1 H at 1.05 Å and 1 C at 1.31 Å", "O2 and O4": "1 C at 1.23 to 1.26 Å", "O3": "1 C at 1.27 Å and 1 H at 1.40 Å", "N": "1 H at 1.08 Å and 2 C at 1.34 Å (C–N–C 122°)"}, "lowest_mixture_of_other_formulas": [{"formula": "C", "share_of_atoms": 0.39}, {"formula": "H2O", "space_group": "R-3", "share_of_atoms": 0.3, "formation_energy_eV_per_atom": -1.067, "structure_is_from": "the Materials Project"}, {"formula": "(NH4)2CO3·H2O", "space_group": "Pnma", "share_of_atoms": 0.17, "formation_energy_eV_per_atom": -0.855, "structure_is_from": "OQMD"}, {"formula": "NH3·H2O", "space_group": "Pbca", "share_of_atoms": 0.14, "formation_energy_eV_per_atom": -0.675}], "energy_above_that_mixture_meV_per_atom": 203}, "structure": {"cell": {"a": 5.791, "b": 8.864, "c": 9.453, "alpha": 82.89, "beta": 73.85, "gamma": 78.42}, "sites": [["C", "2i", -0.0133, 0.0699, 0.4437], ["C", "2i", 0.0509, 0.3599, 0.1631], ["C", "2i", 0.1805, 0.1344, 0.891], ["C", "2i", 0.2321, 0.8136, 0.4939], ["C", "2i", 0.2443, 0.7358, 0.3714], ["C", "2i", 0.2879, 0.268, 0.0857], ["C", "2i", 0.3392, 0.1758, 0.9747], ["C", "2i", 0.3655, 0.3216, 0.5081], ["C", "2i", 0.4319, 0.7828, 0.5547], ["C", "2i", 0.451, 0.6321, 0.3134], ["H", "2i", -0.03, 0.0323, 0.3418], ["H", "2i", 0.0999, 0.7364, -0.0128], ["H", "2i", 0.0964, 0.7577, 0.3183], ["H", "2i", 0.1516, 0.1211, 0.4176], ["H", "2i", 0.1945, 0.4711, 0.6733], ["H", "2i", 0.2076, 0.3538, 0.4637], ["H", "2i", 0.4268, 0.8407, 0.6502], ["H", "2i", 0.4395, 0.2808, 0.1273], ["H", "2i", 0.4716, 0.8778, 0.066], ["H", "2i", 0.4722, 0.5663, 0.2203], ["O", "2i", 0.055, 0.8114, 0.0728], ["O", "2i", 0.0591, 0.4325, 0.268], ["O", "2i", 0.1433, 0.6366, 0.8749], ["O", "2i", 0.2741, 0.0521, 0.7877], ["N", "2i", 0.3596, 0.3931, 0.6262]], "relaxed_in": "r²SCAN+rVV10", "before_relaxation": {"source": "a measured one from the Crystallography Open Database", "space_group": "P-1", "cell": {"a": 5.796, "b": 9.449, "c": 9.603, "alpha": 86.79, "beta": 73.01, "gamma": 76.99}, "sites": [["C", "2i", 0.0123, 0.0689, 0.4562], ["C", "2i", 0.0605, 0.3538, 0.1657], ["C", "2i", 0.1967, 0.14, 0.8821], ["C", "2i", 0.2132, 0.812, 0.4888], ["C", "2i", 0.244, 0.7299, 0.3665], ["C", "2i", 0.3005, 0.2603, 0.0834], ["C", "2i", 0.3548, 0.1738, 0.968], ["C", "2i", 0.3895, 0.3211, 0.5], ["C", "2i", 0.4007, 0.7841, 0.556], ["C", "2i", 0.4573, 0.6258, 0.3136], ["H", "2i", 0.0356, 0.0485, 0.3524], ["H", "2i", 0.075, 0.7454, 0.0082], ["H", "2i", 0.1177, 0.7457, 0.3192], ["H", "2i", 0.1599, 0.1008, 0.4635], ["H", "2i", 0.2282, 0.4623, 0.6549], ["H", "2i", 0.2614, 0.3404, 0.4539], ["H", "2i", 0.3841, 0.8376, 0.6406], ["H", "2i", 0.4364, 0.2627, 0.1189], ["H", "2i", 0.4763, 0.8748, 0.0653], ["H", "2i", 0.4783, 0.5699, 0.2299], ["O", "2i", 0.0399, 0.8005, 0.0806], ["O", "2i", 0.0634, 0.4216, 0.2742], ["O", "2i", 0.1334, 0.6364, 0.8728], ["O", "2i", 0.2916, 0.0587, 0.7764], ["N", "2i", 0.3648, 0.3964, 0.6194]]}}, "measured": ["The calculation began from the structure of COD 2103832 (Bowes et al., Acta Crystallographica B, 2003, doi:10.1107/S0108768102020219)."], "notes_on_the_results": {"notes": ["DFT reaches this structure both by itself and after a learned potential has taken the relaxation's first steps. No distortion of lower symmetry was looked for, except any that an order of spins or orbitals brings, so the crystal may be unstable against one.", "Its volume ends 7% smaller and its cell's b ends 6% shorter than in the measured structure from which it began. The calculation leaves out thermal and zero-point expansion.", "The strongest bonds, judged by their lengths, form separate C₁₂H₁₄N₂ and C₄H₃O₄ groups, and the shortest contact between those is H–O at 1.53 Å. Between atoms other than H it is O–N at 2.61 Å.", "No moments survive from a start with parallel spins.", "The band gap is indirect, from the zone-boundary point k = (0, 0.5, 0.5) to the zone-boundary point k = (0.5, 0, 0). The least direct gap lies at the zone-boundary point k = (0.5, 0, 0). Here k is in the reciprocal axes of the conventional cell."]}, "run_times": {"relaxation_and_ground_state": ["The learned potential PET-MAD, first guess at the structure, which DFT may not use (50 atoms): 45 s on 4 vCPUs (AMD EPYC).", "r²SCAN+rVV10 single point, 2 runs (50 atoms, spin-polarised): 12 s (20 k-points) and 15 s (24 k-points) on 16 vCPUs (AMD EPYC).", "r²SCAN+rVV10 relaxation, 5 runs (50 atoms): from 10 s (24 k-points, 2 steps) to 29 s (16 k-points, 15 steps) on 16 vCPUs (AMD EPYC), summing to 96 s.", "r²SCAN+rVV10 single point with band energies, 3 runs (50 atoms, 24 k-points): from 11 s (bands at 30 k-points) to 26 s (bands at 114 k-points) on 16 vCPUs (AMD EPYC), summing to 51 s.", "Together these used 49 vCPU-minutes."]}}